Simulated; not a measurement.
{"formula": "Ca2PbI6", "space_group": "R-3m", "property": "band gap under pressure", "method": {"name": "r²SCAN+rVV10, from cells of slightly less and more volume with the shape and atoms relaxed, at 0 K", "program": "dft", "known_error": "In our tests of r²SCAN on nine mostly stiff crystals without moments, the gap's dE/d ln V was on average 1.0 eV from the measured one and its dE/dP 7 meV per GPa, though a soft crystal's error per GPa can be many times that."}, "notes": ["Its molecules, chains or layers are only weakly bound to one another, so the modulus, and any slope per GPa, is rough.", "The slopes leave out spin–orbit coupling, which can change them.", "The remaining notes are on the crystal's structure and ground state.", "Without spin–orbit coupling, the gap in r²SCAN+rVV10 of a halide of Tl or Pb is typically about 10% too narrow.", "With spin–orbit coupling a gap in r²SCAN+rVV10 is usually too narrow, so it needn't be nearer the real one than the gap without."], "caution": "Some of these results are doubtful; see the notes after them.", "values": {"gap_slope_with_pressure_meV_per_GPa": 5.4, "gap_slope_with_log_volume_eV": -0.07, "least_direct_gap_slope_with_log_volume_eV": 0.84, "hydrostatic_bulk_modulus_GPa": 13.7}, "structure": {"cell": {"a": 4.496, "c": 63.198}, "sites": [["Ca", "6c", 0, 0, 0.4451], ["Pb", "3a", 0, 0, 0], ["I", "6c", 0, 0, 0.0839], ["I", "6c", 0, 0, 0.1937], ["I", "6c", 0, 0, 0.303]], "relaxed_in": "r²SCAN+rVV10", "starting_structure": "a calculated one, made by putting other elements into a structure from the Materials Project or the Crystallography Open Database and relaxing it with the learned potential PET-OMat"}, "ground_state": {"method": "r²SCAN+rVV10", "program": "dft", "energy_above_hull_meV_per_atom": 1, "band_gap_eV": 2.94, "band_gap_with_spin_orbit_eV": 2.03, "magnetic_order": "none"}, "notes_on_the_results": {"notes": ["With 2% less and more volume (steps of 0.02 in ln V), and the shape and atoms relaxed, the pressure changes by +0.30 and −0.25 GPa, which is a bulk modulus of 13.7 GPa. Each 1% of volume changes a by 0.25% and c by 0.51%.", "The r²SCAN+rVV10 gap changes by +1 meV when squeezed and by −2 meV when stretched, so dE/d ln V is −0.07 eV and dE/dP is 5.4 meV per GPa.", "The least direct gap changes by −18 meV when squeezed and by +16 meV when stretched, so its dE/d ln V is 0.84 eV and its dE/dP is −61.5 meV per GPa.", "A slope of under 1 eV in the volume is within the method's error, so even its sign is unsure."]}, "run_times": {"this_property": ["r²SCAN+rVV10 relaxation in a fixed cell, 7 runs (9 atoms, 169 k-points): from 4 s (1 step) to 18 s (3 steps) on 16 vCPUs, summing to 79 s.", "r²SCAN+rVV10 single point with band energies, 3 runs (9 atoms, 25 k-points): from 16 s (bands at 18 k-points) to 20 s (bands at 17 k-points) on 4 vCPUs (Intel Xeon), summing to 55 s.", "Together these used 25 vCPU-minutes."]}}